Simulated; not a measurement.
{"fragment": "SiH2I", "formula": "SiH2I", "covered_by": "iPr-amd*, 2 in the cell, or 1.3 a nm²", "abbreviations": {"iPr-amd": "N,N'-diisopropylacetamidinate, C8H17N2"}, "face": "CoSi₂(111)", "about": "Part of a network of reactions for the thermal atomic layer deposition of CoSi2 on itself. The slab was cut from the crystal at rev-vdW-DF2's lattice (a = 5.349 Å), and is 10.7 Å thick, with its lowest 50% of atoms held and Si outermost. In rev-vdW-DF2 it had the lowest surface energy of 18 endings of 9 low-index faces that aren't polar, each in its smallest cell, at chemical potentials midway between those of the film's equilibria with its two neighbouring solids. In rev-vdW-DF2's tests of this slab with Cl, CO and an adatom, a finer k-mesh than the energies' moved an energy of adsorption by up to 0.02 eV (1.6%), a wider cell (where the site was the same) by 0.01 eV (1.2%), and more held layers by 0.09 eV (7.5%), where the percentages are of those energies' mean size.", "method": "Plane-wave PAW DFT in our DFT code. rev-vdW-DF2 made the structures and vibrations, from starts that learned potentials proposed, and r²SCAN+rVV10, optB88-vdW and RPBE are single points on those structures. optB88-vdW is close kin to rev-vdW-DF2, so their agreement shows little. RPBE has no dispersion, so it binds large fragments too weakly, to the slab and to each other. A star marks what is adsorbed. Energies are electronic, with no zero-point energy unless they say so. PET-MAD ran with D3 dispersion. The slab is Co48Si96, with its lowest 72 atoms held, in a cell of 1.49 nm² by 27.5 Å, with a dipole correction. Its k-mesh is 2×2 shifted for structures and 3×3 shifted for energies, which are extrapolated from a Gaussian smearing of 0.2 eV. Each energy had a search for lower electronic states. rev-vdW-DF2's also tested for a magnet, and the other methods have spin only where it found one. In a bond or a structure the slab's atoms are marked (s) and the layer's (l), and z is from the slab's highest atom under the layer alone. Atoms count as bonded within 1.22 times the sum of their covalent radii plus 0.1 Å, and hollows of different stacking aren't told apart. Wavenumbers are with the slab held still, so by the reduced mass the stretch of a bond to one of its atoms is too low, by up to about half where that atom is much the lighter. The layer is held still too, so the stretch of a heavy atom's bond to one of its light atoms can be several times too low. The layer's copies are spectators, and whatever the equation names is added to them. Every structure has that same count, which stay whole on the slab but are arranged anew, and its energy is taken against the layer alone, as its own search arranged it, which needn't be the lowest way. What is added can squeeze the spectators into the rest of a small cell, which can cost more than on a wide face at this coverage. Only a metal atom that is added, bare or in a complex, may bond to spectators, and not if one of its ligands is their like. Any other bond to one counts as another species, and so as another step. Whether such a layer would form, or last at a process's temperature, isn't tested here.", "the_layer_alone_in_rev-vdW-DF2": {"copies_by_their_bonds": {"N to 1 Co; N to 1 Si": 2}}, "known_errors": ["Against 9 binding energies of H, O and small molecules on Ru, Rh and Ir, derived from measurements, the mean absolute error was 0.33 eV (29% of the mean size) in rev-vdW-DF2, 0.49 (43%) in r²SCAN+rVV10, 0.33 (29%) in optB88-vdW and 0.29 (25%) in RPBE. In rev-vdW-DF2, all of them were too strong. RPBE's error is mostly that of NH₃ and two alkanes, which it binds too weakly or not at all. In rev-vdW-DF2, 7 differences between them of over 0.2 eV (0.61 on average) were 25% off, and 100% had the right sign. So rev-vdW-DF2 missed our pass mark (0.2 eV and 25%, with differences under 50% off and 85% right in sign). Trends between faces are barely tested. No measured case had a halogen, a precursor or a large ligand, or was on Mo or a compound.", "That check is of clean faces. Among spectators only two values were checked, water's binding among O on Ru and CO's barrier to burning among O on Rh (with 0.44 of a layer, against the measured 0.5), and the mean absolute error was 0.18 eV (20% of the mean size) in rev-vdW-DF2, 0.33 (37%) in r²SCAN+rVV10, 0.18 (21%) in optB88-vdW and 0.27 (30%) in RPBE. These are too few for a pass.", "A lower arrangement may exist. A fragment that is no step's reactant has seldom had such a start.", "Of 161 random states and tops on covered faces, a search twice as long from another seed found one lower by over 0.1 eV for 29 (18%), by 1.12 eV at most, and only a higher one for 25. It found one for 1 of the 2 that had none.", "In 14 random cases with no spin in the narrower cells, VASP's r²SCAN+rVV10 gave the saddles' heights over their two ends within 0.008 eV of this program's on average (1.0% of their mean size), and 0.04 eV at worst."], "search": "The learned potential PET-MAD relaxed 68 starts, and then 32 changes to the lowest. Some were set aside, as it broke up (1 start). Another learned potential relaxed the lowest again. DFT relaxed 4 of the proposed structures.", "reaction": "SiH4(g) + HI(g) → SiH2I* + 1.5 H2(g)", "its_energy_eV": {"covered": {"rev-vdW-DF2": -1.78, "r²SCAN+rVV10": -2.08, "optB88-vdW": -1.74, "RPBE": -0.3, "range": "1.78 eV, 121% of their mean size (0.34 eV without RPBE)", "signs": "agree"}, "clean": {"rev-vdW-DF2": -1.8, "r²SCAN+rVV10": -1.96, "optB88-vdW": -1.77, "RPBE": -1.09}}, "rise_from_the_clean_face_eV": {"rev-vdW-DF2": 0.03, "r²SCAN+rVV10": -0.13, "optB88-vdW": 0.03, "RPBE": 0.79, "range": "0.92 eV, 376% of their mean size (0.16 eV without RPBE)", "signs": "differ, but only by RPBE's"}, "in_rev-vdW-DF2": {"bonded": "Si to 1 Co and 2 Si", "bonded_on_the_clean_face": "Si to 1 Co and 1 Si", "bonds_to_the_slab_Å": {"Si1–Co(s)": [2.28], "Si1–Si(s)": [2.73, 2.85]}, "own_bonds_Å": {"Si1–H2": 1.51, "Si1–H3": 1.49, "Si1–I4": 2.6}, "bader_charge_e": -0.19, "bader_charges_e": {"Si1": 1.64, "H2": -0.65, "H3": -0.65, "I4": -0.54}, "work_function_eV": {"the_layer_alone": 3.42, "with_it": 3.54}, "wavenumbers_cm-1": "25 50 77 139 237 303 460 662 720 891 2051 2150", "to_the_nearest_spectators_Å": ["H3–H(l) 2.06", "I4–H(l) 2.93"], "structure_Å": "Si1 0.00 0.00 1.69; H2 -0.60 1.25 2.29; H3 -0.69 -1.13 2.38; I4 2.12 -0.15 3.19; Co(s) 0.21 -0.12 -0.57; Si(s) -2.05 -0.16 -0.11; Si(s) 1.34 1.81 -0.06; H(l) -2.53 -1.99 2.77; H(l) 0.88 -2.79 3.51"}, "notes": ["Some of the clean face's values are from a cell of another width."], "run_times": ["a search for a fragment's layers with the learned potential PET-MAD (279 atoms): 5,493 s on 16 vCPUs (AMD EPYC).", "anneals by molecular dynamics, and relaxations with a learned potential, and not DFT (198 atoms): 154 s on one shared H100.", "relaxations with a learned potential, and not DFT, 2 runs (198 to 202 atoms): 2 s each on one shared H100.", "rev-vdW-DF2 relaxation of a slab in our DFT code, 8 runs (198 to 202 atoms): 183 to 551 s each on 16 vCPUs (AMD EPYC, Intel Xeon).", "rev-vdW-DF2 single point on a slab in our DFT code, with a search for lower electronic states, 3 runs (198 atoms): 65 to 1,422 s each on 16 vCPUs (AMD EPYC, Intel Xeon).", "a search for a fragment's poses with the learned potential PET-MAD (148 atoms): 428 s on 16 vCPUs (Intel Xeon).", "a search for a fragment's poses among spectators with the learned potential PET-MAD (202 atoms): 830 s on 16 vCPUs (AMD EPYC).", "r²SCAN+rVV10 single point on a slab in our DFT code, with a search for lower electronic states (198 atoms): 283 s on 16 vCPUs (AMD EPYC).", "optB88-vdW single point on a slab in our DFT code, with a search for lower electronic states (198 atoms): 123 s on 16 vCPUs (AMD EPYC).", "RPBE single point on a slab in our DFT code, with a search for lower electronic states (198 atoms): 67 s on 16 vCPUs (AMD EPYC).", "rev-vdW-DF2 single point on a slab in our DFT code, with a search for lower electronic states, 2 runs (202 atoms): 364 to 416 s each on 32 vCPUs (AMD EPYC, Intel Xeon).", "rev-vdW-DF2 force constants of an adsorbate by finite differences in our DFT code (202 atoms): 888 s on 16 vCPUs (Intel Xeon).", "r²SCAN+rVV10 single point on a slab in our DFT code, with a search for lower electronic states (202 atoms): 301 s on 32 vCPUs (Intel Xeon).", "optB88-vdW single point on a slab in our DFT code, with a search for lower electronic states (202 atoms): 75 s on 32 vCPUs (AMD EPYC).", "RPBE single point on a slab in our DFT code, with a search for lower electronic states (202 atoms): 77 s on 32 vCPUs (Intel Xeon)."]}